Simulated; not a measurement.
{"formula": "TlCdNpCl6", "space_group": "P-31c", "property": "band gap", "method": {"name": "HSE06, without phonons or spin–orbit coupling", "program": "dft", "known_error": "We have no test on such magnets, and in our tests on four magnetic dioxides of actinides HSE06 missed the measured gap by 0.3 eV on average."}, "notes": ["The least direct gap is taken within one spin.", "Spin–orbit coupling, which is left out, splits a partly filled f shell, and may change this gap markedly.", "The remaining notes are on the crystal's structure and ground state.", "A partly filled 5f shell has several states in r²SCAN, and a calculation can end in one that is up to 0.1 eV per atom above the lowest, with another gap and another ranking of the magnetic orders.", "The ground state's moments on neptunium are the spins alone, without the orbital moments that spin–orbit coupling brings. The real moments on neptunium, and their order, may be quite different, or they may vanish.", "r²SCAN puts the filled 5f levels of neptunium too high and the empty ones too low, so the real gap may be much wider than r²SCAN's, as it was by 1.5 to 2 eV in our tests of three dioxides.", "r²SCAN+rVV10 can choose the wrong magnetic order, or give one to a crystal that really has none."], "caution": "The crystal's structure or ground state is in some doubt; see the notes after the results.", "structure": {"cell": {"a": 7.036, "c": 13.1}, "sites": [["Tl", "2b", 0, 0, 0], ["Cd", "2c", "1/3", "2/3", 0.25], ["Np", "2d", "2/3", "1/3", 0.25], ["Cl", "12i", 0.0124, 0.3799, 0.1333]], "relaxed_in": "r²SCAN+rVV10", "starting_structure": "a calculated one from the Alexandria database"}, "values": {"band_gap_eV": 3.35, "gap_type": "indirect, but nearly direct", "valence_top_at": "M", "conduction_bottom_at": "Γ", "least_direct_gap_eV": 3.36, "least_direct_gap_at": "Γ", "band_gap_with_spin_orbit_eV": null}, "ground_state": {"method": "r²SCAN+rVV10", "program": "dft", "energy_above_hull_meV_per_atom": 88, "band_gap_eV": 1.9, "band_gap_with_spin_orbit_eV": 1.7, "magnetic_order": "ferromagnetic", "kind_of_order_is_decided_in_this_method": false}, "notes_on_the_results": {"notes": ["Both edges belong to the majority spin.", "HSE06 with spin–orbit coupling isn't set up here for magnets. The change that the coupling makes in r²SCAN+rVV10 would leave a gap of 3.15 eV, but what it does to this partly filled shell there needn't hold in HSE06.", "The remaining notes are on the crystal's structure and ground state.", "The magnetic order is undecided, since the lowest states are too close to rank with confidence.", "A distortion to a lower symmetry strains the crystal by up to 1.3% and shifts atoms by up to 0.05 Å, which is averaged out in the structure that is given."]}, "run_times": {"this_property": ["HSE06 single point with band energies, 2 runs (18 atoms, 18 k-points, bands at 9 k-points, spin-polarised): 8.0 to 14 min each on 32 vCPUs (Intel Xeon).", "PBEsol+U single point, 2 runs (18 atoms, 6 k-points, spin-polarised): 17 s to 7.1 min each on 4 vCPUs (Intel Xeon).", "PBEsol+U search for the lowest filling of the orbitals (18 atoms, 6 k-points, spin-polarised, light settings): 3.9 min on 4 vCPUs (Intel Xeon).", "Together these used 13 vCPU-hours."]}}